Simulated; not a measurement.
{"material": "amorphous Si₅₃Al₄₀Ba₇ oxynitride with 10% N", "family": "silicate glasses and oxynitrides", "design": {"base": "Si", "second": "Ba", "second_percent": 7, "third": "Al", "third_percent": 40, "fourth": null, "fourth_percent": 0, "nitrogen": 10}, "nominal_atomic_percent": {"Al": 15.11, "Ba": 2.64, "N": 6.22, "O": 56.01, "Si": 20.02}, "method": "One cell of this glass, which learned potentials quenched from the melt and DFT then relaxed. One cell's values scatter about the glass's. Springs kept the hot anions from pairing. So fast a quench leaves more disorder than a real glass has, and the composition may really crystallise or unmix. VASP then calculated the cells in r²SCAN+rVV10 at one k-point, without spin. A cell counts as relaxed if no force is over 0.15 eV/Å. A learned potential proposes how the ions follow a strain or a field, and directions in which it slides are pinned. That can leave one cell's modulus a fifth too high. The moduli are Voigt's averages, an upper bound. Neighbours are counted within 1.32 times the cation's usual distance to its three nearest anions, and their means are over the cations. The mean bond length averages each kind of bond's median. The formation energy is from the elements' crystals and molecules, whose runs had their own cutoff and k-meshes, with no correction. The electrons' responses are plain r²SCAN's. The spectrum is of independent electrons on a finer mesh, with the empty bands raised by HSE06's shift. Tauc's line is fitted where α is 30,000 to 200,000 per cm, and no gap is given where it ends well below the cells' lowest transitions. The index is at 633 nm, from ε∞ in a finite field, with that spectrum's dispersion.", "check_against_measurements": {"summary": "Against measurements on dense films and bulk glasses of oxides and oxynitrides, this method's mean error, and its root-mean-square error in a change, were: density 1% low and 5% (45 cases); Young's modulus 18% low and 21% (29 cases); index 1% high and 3% (34 cases); dielectric constant κ 3% low and 37% (76 cases); Tauc gap 13% low and 23% (31 cases, and 1 with no value). Over amorphous materials of all sorts, they were 1% high and 2% for 50 bond lengths, and 1% high and 13% for 53 coordination numbers. No formation energy or thermal conductivity was compared.", "properties": {"density": {"bar": "met", "least_change_taken_as_resolved": "12%"}, "Young's modulus": {"bar": "missed, with an error in a change of 21% (23% among films), against a bar of 11% and 64% for predicting no change", "least_change_taken_as_resolved": "26%"}, "refractive index": {"bar": "missed, with an error in a change of 4.1% among films, against a bar of 3.5% and 19% for predicting no change", "least_change_taken_as_resolved": "7%"}, "dielectric constant κ": {"bar": "missed, with an error in a change of 37% (45% among films), against a bar of 15% and 90% for predicting no change", "least_change_taken_as_resolved": "57%"}, "Tauc gap": {"bar": "missed, with an error in a change of 23%, against a bar of 9% and 39% for predicting no change", "least_change_taken_as_resolved": "26%"}, "mean bond length": {"bar": "missed, with an error in a change of 2.7% among films, against a bar of 2% and 22% for predicting no change", "least_change_taken_as_resolved": "4%"}, "mean coordination number": {"bar": "missed, with an error in a change of 13% (15% among films), against a bar of 10% and 69% for predicting no change", "least_change_taken_as_resolved": "17%"}}}, "atoms_in_the_cell": {"Al": 15, "Ba": 3, "N": 7, "O": 55, "Si": 20}, "density_g_per_cm3": 3.079, "youngs_modulus_gpa": 110.399, "mean_coordination": 4.395, "mean_bond_length_angstrom": 1.877, "formation_energy_ev_per_atom": -2.86, "static_dielectric_constant": 7.358, "refractive_index": 1.653, "tauc_gap_ev": 5.745, "bulk_modulus_gpa": 69.126, "shear_modulus_gpa": 44.739, "electronic_dielectric_constant": 2.689, "hse06_gap_between_levels_at_gamma_ev": 4.791, "failures": [], "structure_from_the_learned_potential": {"cubic_cell_side_angstrom": 10.857, "positions_angstrom": {"Al": [[8.316, 3.412, 4.59], [2.394, 6.751, 6.517], [0.24, 1.529, 8.547], [10.152, 4.433, 0.473], [3.527, 4.225, 4.766], [3.781, 1.558, 6.342], [8.803, 0.891, 4.999], [8.991, 5.524, 2.894], [8.232, 2.338, 2.157], [0.971, 10.018, 10.51], [1.142, 3.501, 2.988], [6.51, 5.624, 8.593], [1.653, 6.233, 1.483], [7.59, 6.486, 0.379], [3.637, 9.212, 6.113]], "Ba": [[3.279, 2.34, 10.596], [8.506, 9.517, 1.964], [7.032, 2.599, 7.647]], "N": [[2.47, 10.513, 0.774], [4.921, 5.166, 3.908], [9.706, 0.085, 3.722], [7.894, 0.043, 6.404], [7.158, 0.305, 9.193], [3.511, 6.483, 1.643], [1.315, 1.912, 1.986]], "O": [[10.061, 4.456, 9.607], [6.413, 7.002, 5.414], [2.771, 4.392, 9.027], [1.656, 6.585, 4.965], [8.444, 7.766, 10.428], [10.414, 4.658, 6.927], [5.551, 9.322, 6.534], [3.456, 2.557, 5.033], [6.286, 7.251, 8.081], [9.201, 3.798, 3.166], [4.738, 4.171, 1.162], [0.878, 7.38, 2.486], [3.152, 4.899, 6.414], [9.111, 9.318, 8.367], [9.019, 5.672, 1.116], [0.095, 8.595, 10.134], [2.779, 4.306, 3.064], [1.461, 6.12, 10.632], [0.42, 10.738, 5.977], [3.79, 9.38, 4.431], [3.006, 0.007, 6.721], [5.035, 0.319, 0.026], [0.624, 4.655, 1.688], [3.742, 0.689, 2.902], [6.071, 2.558, 10.346], [4.954, 9.538, 2.021], [4.075, 6.314, 9.89], [6.041, 7.151, 0.801], [7.189, 4.511, 5.231], [1.98, 8.732, 6.723], [7.388, 6.182, 3.149], [8.046, 5.006, 8.038], [10.033, 6.217, 4.043], [7.194, 3.638, 1.641], [9.39, 2.56, 5.751], [9.464, 1.121, 8.284], [5.43, 1.031, 6.245], [1.481, 10.432, 3.474], [4.069, 8.631, 10.667], [10.588, 0.093, 0.541], [5.272, 4.602, 7.945], [6.127, 10.456, 4.188], [6.754, 5.1, 10.341], [7.723, 1.9, 3.908], [1.958, 6.65, 8.16], [10.817, 8.61, 4.591], [0.744, 2.084, 10.144], [7.467, 0.965, 1.125], [9.7, 2.657, 0.96], [1.136, 10.731, 8.619], [0.846, 2.41, 7.183], [9.907, 6.83, 8.408], [0.757, 3.531, 4.708], [3.817, 2.508, 7.806], [4.067, 7.472, 6.502]], "Si": [[9.644, 5.243, 8.254], [0.126, 1.648, 0.751], [6.195, 3.867, 0.466], [8.387, 10.752, 8.135], [6.583, 0.91, 10.591], [2.19, 0.458, 2.339], [3.743, 4.117, 7.747], [4.116, 5.13, 2.422], [0.157, 10.197, 4.39], [0.462, 7.175, 4.041], [4.12, 9.98, 0.67], [6.453, 5.716, 4.389], [6.33, 10.641, 5.831], [4.657, 10.262, 3.442], [9.622, 8.12, 9.347], [1.495, 10.231, 7.068], [4.478, 7.152, 0.391], [0.027, 3.31, 6.125], [2.515, 5.972, 9.459], [5.684, 7.645, 6.675]]}}, "structure_relaxed_by_dft": {"cubic_cell_side_angstrom": 10.831, "positions_angstrom": {"Al": [[8.293, 3.415, 4.596], [2.384, 6.732, 6.491], [0.238, 1.539, 8.542], [10.137, 4.421, 0.464], [3.519, 4.229, 4.729], [3.774, 1.547, 6.308], [8.791, 0.897, 4.99], [8.973, 5.518, 2.882], [8.204, 2.339, 2.167], [0.969, 9.997, 10.504], [1.147, 3.497, 2.984], [6.516, 5.604, 8.561], [1.626, 6.22, 1.474], [7.57, 6.474, 0.387], [3.633, 9.187, 6.122]], "Ba": [[3.277, 2.331, 10.564], [8.409, 9.477, 2.015], [6.976, 2.573, 7.615]], "N": [[2.465, 10.481, 0.798], [4.906, 5.18, 3.882], [9.683, 0.091, 3.707], [7.887, 0.035, 6.392], [7.123, 0.288, 9.166], [3.477, 6.494, 1.621], [1.317, 1.902, 2.0]], "O": [[10.042, 4.417, 9.57], [6.396, 7.021, 5.386], [2.75, 4.358, 8.984], [1.673, 6.577, 4.928], [8.428, 7.763, 10.424], [10.416, 4.663, 6.902], [5.54, 9.299, 6.538], [3.456, 2.562, 5.011], [6.293, 7.238, 8.077], [9.164, 3.796, 3.166], [4.717, 4.182, 1.135], [0.851, 7.381, 2.467], [3.147, 4.89, 6.38], [9.121, 9.305, 8.359], [9.0, 5.656, 1.104], [0.131, 8.556, 10.114], [2.77, 4.312, 3.044], [1.422, 6.063, 10.6], [0.412, 10.722, 5.976], [3.81, 9.338, 4.438], [2.999, 0.006, 6.718], [5.023, 0.321, 0.039], [0.609, 4.646, 1.697], [3.766, 0.675, 2.907], [6.058, 2.554, 10.312], [4.957, 9.488, 2.008], [4.026, 6.301, 9.838], [6.005, 7.119, 0.777], [7.166, 4.53, 5.209], [1.974, 8.705, 6.718], [7.376, 6.205, 3.121], [8.034, 4.98, 7.988], [10.003, 6.207, 4.045], [7.167, 3.636, 1.642], [9.372, 2.557, 5.75], [9.438, 1.136, 8.265], [5.41, 1.002, 6.171], [1.505, 10.412, 3.508], [4.057, 8.623, 10.609], [10.553, 0.076, 0.567], [5.259, 4.614, 7.913], [6.16, 10.369, 4.162], [6.748, 5.091, 10.302], [7.696, 1.902, 3.915], [1.901, 6.601, 8.116], [10.79, 8.594, 4.605], [0.742, 2.074, 10.141], [7.445, 0.966, 1.136], [9.671, 2.65, 0.976], [1.129, 10.706, 8.618], [0.866, 2.405, 7.177], [9.869, 6.815, 8.391], [0.765, 3.525, 4.698], [3.856, 2.494, 7.772], [4.056, 7.445, 6.512]], "Si": [[9.628, 5.226, 8.225], [0.12, 1.633, 0.774], [6.18, 3.868, 0.458], [8.373, 10.726, 8.125], [6.566, 0.912, 10.569], [2.199, 0.459, 2.358], [3.737, 4.105, 7.709], [4.099, 5.149, 2.398], [0.155, 10.18, 4.388], [0.458, 7.168, 4.03], [4.108, 9.952, 0.669], [6.434, 5.733, 4.361], [6.336, 10.589, 5.808], [4.671, 10.21, 3.434], [9.614, 8.102, 9.342], [1.483, 10.206, 7.066], [4.442, 7.135, 0.363], [0.041, 3.302, 6.116], [2.468, 5.935, 9.418], [5.675, 7.625, 6.673]]}}, "run_times": ["melt and quench on the learned potential PET-MAD-S 1.6 (with VASP's single points, to correct its pressure), 6 runs (96 to 103 atoms): 6,556 to 7,906 s each on 4 vCPUs (AMD EPYC).", "r²SCAN+rVV10 relaxation in VASP, 6 runs (96 to 103 atoms): 332 to 1,507 s each on 16 vCPUs (AMD EPYC).", "r²SCAN response to a field in VASP, 4 runs (98 to 103 atoms): 1,037 to 2,623 s each on 16 vCPUs (AMD EPYC, Intel Xeon).", "r²SCAN+rVV10 force constants in VASP, 4 runs (98 to 103 atoms): 447 to 1,195 s each on 16 vCPUs (AMD EPYC, Intel Xeon).", "r²SCAN+rVV10 elastic constants in VASP, 6 runs (96 to 103 atoms): 659 to 1,366 s each on 16 vCPUs (AMD EPYC, Intel Xeon).", "HSE06 levels in VASP, 4 runs (98 to 103 atoms): 109 to 432 s each on 16 vCPUs (AMD EPYC).", "r²SCAN optical spectrum in VASP, 4 runs (98 to 103 atoms): 516 to 1,350 s each on 16 vCPUs (AMD EPYC)."]}